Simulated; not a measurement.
{"series": "NH₃ splitting across La–O in amorphous films", "what_changes": "the film", "about": "These values are gathered from the members' own records, and the series may have further members that aren't given here. A pair of members is compared in the methods that have both. The methods disagree on it if two put it in opposite orders, each by more than any stated margin, and it's otherwise too close to tell if one is within that margin. Signs are counted likewise. A percentage is null where the mean size is within the margin. Agreement between methods doesn't show that they're right.", "quantities": [{"quantity": "the lowest top over the free gas, in eV", "methods_and_checks": ["Plane-wave PAW DFT in VASP 6.6.1, at Γ, in periodic amorphous cells with no surface, which a learned potential quenched or annealed and DFT relaxed. The learned potential PET-MAD searched the bonds, and r²SCAN+rVV10 repeated a few. The other methods are single points at its structures. A molecule H–Y splits across a bond M–X, to give M–Y and X–H. It reacts, with no second one to help it, and energies have no zero-point term. A top is a path's highest saddle, and its barrier counts from the lowest minimum found before it, inside the film. A lowest value is among the few bonds that DFT repeated, and a typical one is a mean over about three near the potential's median. Energies over the free gas include the strain of making room in a cell of fixed volume, which a surface would spare, and which can outweigh the bonds' own energies in a dense film or for a large molecule. At a metal, Y usually ends among several cations, of which M is only one and needn't be the nearest, so a film's different bonds can give much the same products. In a silicate X may have no second Si, so that the reaction there cuts no bridge between two Si. These reactions missed our thin check against measurements: the lowest energies of reaction were about 1.1 eV (530%) too low, the measured ones lay between our lowest and typical ones, and one of three orders was wrong. In small molecules all four functionals put such tops about 0.2 eV (15%) under CCSD(T)'s, so their agreement doesn't bound the error. A typical value is also unsure by about 0.2 eV (11 to 27%), from the choice of bonds. In films with a metal, a harder search moved values by up to 0.4 eV (about half their size), and a large molecule's typical ones by far more."], "members": [{"member": "amorphous LaAlO₃", "note": "M and X stay bonded.", "r²SCAN+rVV10": -0.47, "r²SCAN": -0.16, "rev-vdW-DF2": -0.26, "PBE0-D3(BJ)": -0.56}, {"member": "amorphous La₂Hf₂O₇", "note": "It isn't known whether the film goes back to what it was once the gas is taken away.", "r²SCAN+rVV10": 0.03, "r²SCAN": 0.37, "rev-vdW-DF2": 0.27, "PBE0-D3(BJ)": 0.0}, {"member": "amorphous La₂O₃", "note": "Of the 5 bonds studied, the molecule falls apart from a start with the bond already open at 1. The lowest start from which it falls apart lies about 0.4 eV under the free gas, in r²SCAN+rVV10."}, {"member": "amorphous La₂Si₂O₇", "note": "M and X stay bonded.", "r²SCAN+rVV10": -0.1, "r²SCAN": 0.22, "rev-vdW-DF2": 0.04, "PBE0-D3(BJ)": -0.04}], "agreement": {"margin": 0.1, "all methods": {"on_each_member's_sign": {"agree": 1, "disagree": 0, "too_close_to_tell": 2}, "on_each_pair's_order": {"agree": 2, "disagree": 0, "too_close_to_tell": 1}}, "r²SCAN against r²SCAN+rVV10": {"on_each_member's_sign": {"agree": 1, "disagree": 0, "too_close_to_tell": 2}, "on_each_pair's_order": {"agree": 3, "disagree": 0}, "mean_difference": 0.323, "mean_absolute_difference_as_percent_of_the_mean_size": 161.7, "mean_absolute_difference_in_changes_between_members_as_percent_of_their_mean_size": 6.0}, "rev-vdW-DF2 against r²SCAN+rVV10": {"on_each_member's_sign": {"agree": 1, "disagree": 0, "too_close_to_tell": 2}, "on_each_pair's_order": {"agree": 3, "disagree": 0}, "mean_difference": 0.197, "mean_absolute_difference_as_percent_of_the_mean_size": 98.3, "mean_absolute_difference_in_changes_between_members_as_percent_of_their_mean_size": 20.0}, "PBE0-D3(BJ) against r²SCAN+rVV10": {"on_each_member's_sign": {"agree": 1, "disagree": 0, "too_close_to_tell": 2}, "on_each_pair's_order": {"agree": 2, "disagree": 0, "too_close_to_tell": 1}, "mean_difference": -0.02, "mean_absolute_difference_as_percent_of_the_mean_size": 30.0, "mean_absolute_difference_in_changes_between_members_as_percent_of_their_mean_size": 30.0}}}, {"quantity": "the barrier at the bond with the lowest top, in eV", "methods_and_checks": ["Plane-wave PAW DFT in VASP 6.6.1, at Γ, in periodic amorphous cells with no surface, which a learned potential quenched or annealed and DFT relaxed. The learned potential PET-MAD searched the bonds, and r²SCAN+rVV10 repeated a few. The other methods are single points at its structures. A molecule H–Y splits across a bond M–X, to give M–Y and X–H. It reacts, with no second one to help it, and energies have no zero-point term. A top is a path's highest saddle, and its barrier counts from the lowest minimum found before it, inside the film. A lowest value is among the few bonds that DFT repeated, and a typical one is a mean over about three near the potential's median. Energies over the free gas include the strain of making room in a cell of fixed volume, which a surface would spare, and which can outweigh the bonds' own energies in a dense film or for a large molecule. At a metal, Y usually ends among several cations, of which M is only one and needn't be the nearest, so a film's different bonds can give much the same products. In a silicate X may have no second Si, so that the reaction there cuts no bridge between two Si. These reactions missed our thin check against measurements: the lowest energies of reaction were about 1.1 eV (530%) too low, the measured ones lay between our lowest and typical ones, and one of three orders was wrong. In small molecules all four functionals put such tops about 0.2 eV (15%) under CCSD(T)'s, so their agreement doesn't bound the error. A typical value is also unsure by about 0.2 eV (11 to 27%), from the choice of bonds. In films with a metal, a harder search moved values by up to 0.4 eV (about half their size), and a large molecule's typical ones by far more."], "members": [{"member": "amorphous LaAlO₃", "note": "M and X stay bonded.", "r²SCAN+rVV10": 0.44, "r²SCAN": 0.44, "rev-vdW-DF2": 0.46, "PBE0-D3(BJ)": 0.45}, {"member": "amorphous La₂Hf₂O₇", "note": "It isn't known whether the film goes back to what it was once the gas is taken away.", "r²SCAN+rVV10": 0.15, "r²SCAN": 0.14, "rev-vdW-DF2": 0.18, "PBE0-D3(BJ)": 0.16}, {"member": "amorphous La₂O₃", "note": "Of the 5 bonds studied, the molecule falls apart from a start with the bond already open at 1."}, {"member": "amorphous La₂Si₂O₇", "note": "M and X stay bonded.", "r²SCAN+rVV10": 1.05, "r²SCAN": 1.07, "rev-vdW-DF2": 1.04, "PBE0-D3(BJ)": 1.11}], "agreement": {"margin": 0.1, "all methods": {"on_each_member's_sign": {"agree": 3, "disagree": 0}, "on_each_pair's_order": {"agree": 3, "disagree": 0}}, "r²SCAN against r²SCAN+rVV10": {"on_each_member's_sign": {"agree": 3, "disagree": 0}, "on_each_pair's_order": {"agree": 3, "disagree": 0}, "mean_difference": 0.00333, "mean_absolute_difference_as_percent_of_the_mean_size": 1.8, "mean_absolute_difference_in_changes_between_members_as_percent_of_their_mean_size": 3.3}, "rev-vdW-DF2 against r²SCAN+rVV10": {"on_each_member's_sign": {"agree": 3, "disagree": 0}, "on_each_pair's_order": {"agree": 3, "disagree": 0}, "mean_difference": 0.0133, "mean_absolute_difference_as_percent_of_the_mean_size": 3.7, "mean_absolute_difference_in_changes_between_members_as_percent_of_their_mean_size": 4.4}, "PBE0-D3(BJ) against r²SCAN+rVV10": {"on_each_member's_sign": {"agree": 3, "disagree": 0}, "on_each_pair's_order": {"agree": 3, "disagree": 0}, "mean_difference": 0.0267, "mean_absolute_difference_as_percent_of_the_mean_size": 4.9, "mean_absolute_difference_in_changes_between_members_as_percent_of_their_mean_size": 5.6}}}, {"quantity": "the lowest energy of reaction, in eV"}, {"quantity": "a typical top over the free gas, in eV", "methods_and_checks": ["Plane-wave PAW DFT in VASP 6.6.1, at Γ, in periodic amorphous cells with no surface, which a learned potential quenched or annealed and DFT relaxed. The learned potential PET-MAD searched the bonds, and r²SCAN+rVV10 repeated a few. The other methods are single points at its structures. A molecule H–Y splits across a bond M–X, to give M–Y and X–H. It reacts, with no second one to help it, and energies have no zero-point term. A top is a path's highest saddle, and its barrier counts from the lowest minimum found before it, inside the film. A lowest value is among the few bonds that DFT repeated, and a typical one is a mean over about three near the potential's median. Energies over the free gas include the strain of making room in a cell of fixed volume, which a surface would spare, and which can outweigh the bonds' own energies in a dense film or for a large molecule. At a metal, Y usually ends among several cations, of which M is only one and needn't be the nearest, so a film's different bonds can give much the same products. In a silicate X may have no second Si, so that the reaction there cuts no bridge between two Si. These reactions missed our thin check against measurements: the lowest energies of reaction were about 1.1 eV (530%) too low, the measured ones lay between our lowest and typical ones, and one of three orders was wrong. In small molecules all four functionals put such tops about 0.2 eV (15%) under CCSD(T)'s, so their agreement doesn't bound the error. A typical value is also unsure by about 0.2 eV (11 to 27%), from the choice of bonds. In films with a metal, a harder search moved values by up to 0.4 eV (about half their size), and a large molecule's typical ones by far more."], "members": [{"member": "amorphous LaAlO₃", "note": "It's over 3 bonds. M and X stay bonded at 1 of them. A doubt at one of them: The path's own end is only 0.01 eV under its top, so the way on to the products' lowest form may pass higher. A doubt at one of them: The path's own end is only 0.20 eV under its top, so the way on to the products' lowest form may pass higher.", "r²SCAN+rVV10": 1.81, "r²SCAN": 2.14, "rev-vdW-DF2": 1.95, "PBE0-D3(BJ)": 1.82}, {"member": "amorphous La₂O₃", "note": "It's over 3 bonds. M and X stay bonded at 3 of them. A doubt at one of them: The path's own end is only 0.06 eV under its top, so the way on to the products' lowest form may pass higher. A doubt at one of them: With the gas taken from the path's start, the film relaxes to a form 0.18 eV over its first, so energies over the bare film may be too high by as much, and the barrier off by as much. A doubt at one of them: The path's own end is only 0.10 eV under its top, so the way on to the products' lowest form may pass higher.", "r²SCAN+rVV10": 0.97, "r²SCAN": 1.29, "rev-vdW-DF2": 1.13, "PBE0-D3(BJ)": 0.94}, {"member": "amorphous La₂Si₂O₇", "note": "It's over 3 bonds. M and X stay bonded at 1 of them. A doubt at one of them: With the gas taken from the path's start, the film relaxes to a form 0.28 eV over its first, so energies over the bare film may be too high by as much, and the barrier off by as much. The path's own end is only 0.01 eV under its top, so the way on to the products' lowest form may pass higher. A doubt at one of them: The path's own end is only 0.16 eV under its top, so the way on to the products' lowest form may pass higher. A doubt at one of them: With the gas taken from the path's start, the film relaxes to a form 1.56 eV over its first, so energies over the bare film may be too high by as much, and the barrier off by as much. The path's own end is only 0.02 eV under its top, so the way on to the products' lowest form may pass higher.", "r²SCAN+rVV10": 1.56, "r²SCAN": 1.89, "rev-vdW-DF2": 1.68, "PBE0-D3(BJ)": 1.58}], "agreement": {"margin": 0.1, "all methods": {"on_each_member's_sign": {"agree": 3, "disagree": 0}, "on_each_pair's_order": {"agree": 3, "disagree": 0}}, "r²SCAN against r²SCAN+rVV10": {"on_each_member's_sign": {"agree": 3, "disagree": 0}, "on_each_pair's_order": {"agree": 3, "disagree": 0}, "mean_difference": 0.327, "mean_absolute_difference_as_percent_of_the_mean_size": 22.6, "mean_absolute_difference_in_changes_between_members_as_percent_of_their_mean_size": 1.2}, "rev-vdW-DF2 against r²SCAN+rVV10": {"on_each_member's_sign": {"agree": 3, "disagree": 0}, "on_each_pair's_order": {"agree": 3, "disagree": 0}, "mean_difference": 0.14, "mean_absolute_difference_as_percent_of_the_mean_size": 9.7, "mean_absolute_difference_in_changes_between_members_as_percent_of_their_mean_size": 4.8}, "PBE0-D3(BJ) against r²SCAN+rVV10": {"on_each_member's_sign": {"agree": 3, "disagree": 0}, "on_each_pair's_order": {"agree": 3, "disagree": 0}, "mean_difference": 0.0, "mean_absolute_difference_as_percent_of_the_mean_size": 1.4, "mean_absolute_difference_in_changes_between_members_as_percent_of_their_mean_size": 6.0}}}, {"quantity": "a typical energy of reaction, in eV"}]}